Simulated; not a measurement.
{"step": "C2H6* → C2H5* + H*", "face": "ZrSi₂(021)", "about": "Part of a network of reactions for the thermal atomic layer deposition of ZrSi2 on itself. The slab was cut from the crystal at rev-vdW-DF2's lattice (a = 3.698, b = 14.789, c = 3.674 Å), and is 8.9 Å thick, with its lowest 56% of atoms held and Si outermost. In rev-vdW-DF2 it had the lowest surface energy, by only 2.8%, of 36 endings of 9 low-index faces that aren't polar, each in its smallest cell, at chemical potentials midway between those of the film's equilibria with its two neighbouring solids. In rev-vdW-DF2's tests of this slab with Cl, CO and an adatom, a finer k-mesh than the energies' moved an energy of adsorption by up to 0.02 eV (1.3%), a wider cell (where the site was the same) by 0.03 eV (2.3%), and more held layers by 0.10 eV (7.1%), where the percentages are of those energies' mean size. By rev-vdW-DF2's static energies this ending would take up more Si even at the film's Si-poor limit, so a lone fragment here binds to a face that would probably be partly covered.", "method": "Plane-wave PAW DFT in our DFT code. rev-vdW-DF2 made the structures and vibrations, from starts that learned potentials proposed, and r²SCAN+rVV10, optB88-vdW and RPBE are single points on those structures. optB88-vdW is close kin to rev-vdW-DF2, so their agreement shows little, and RPBE has no dispersion, so it binds large fragments too weakly. A star marks what is adsorbed. Each fragment is alone in its cell on a clean face, where a film that grows is crowded and rough. Energies are electronic, with no zero-point energy unless they say so. The slab is Zr18Si36, with its lowest 30 atoms held, in a cell of 0.92 nm² by 27.5 Å, with a dipole correction. Its k-mesh is 2×2 shifted for structures and 3×3 for energies, which are extrapolated from a Gaussian smearing of 0.2 eV. Each energy had a search for lower electronic states. rev-vdW-DF2's also tested for a magnet, and the other methods have spin only where it found one. Wavenumbers are with the slab held still, so by the reduced mass the stretch of a bond to one of its atoms is too low, by up to about half where that atom is much the lighter. Reactants and products are each at their lowest found, and apart, from runs that aren't among those timed here. Free molecules and solids were relaxed in rev-vdW-DF2 too, in cells and meshes of their own, and each method has one cutoff for them and the slab. Atoms count as bonded within 1.22 times the sum of their covalent radii plus 0.1 Å, and hollows of different stacking aren't told apart.", "search": "The learned potential PET-MAD began 18 scans and 40 guesses with the bonds half made, and refined the lowest, which it also tried at 24 other places. Another learned potential climbed from 32 copies of the lowest tops. DFT tried 2 of the lowest paths, and a lower one may exist. Moves between sites and conformers are taken to be faster than the step. One calculator jumped between all these structures, which is the likely cause of any warning on its trajectory's energy.", "known_errors": ["Against 15 barriers of small molecules on Ru, Rh, Ir and NiAl, derived from measurements (three are those of functionals that match molecular beams, one of them RPBE), the mean absolute error was 0.41 eV (46% of the mean size) in rev-vdW-DF2, 0.50 (55%) in r²SCAN+rVV10, 0.35 (39%) in optB88-vdW and 0.16 (18%) in RPBE. On average rev-vdW-DF2 put the 7 from the gas 0.56 eV (77%) too low, the 5 splittings on the surface 0.29 eV (31%) too low and the 3 recombinations 0.28 eV (22%) too high. In rev-vdW-DF2, 29 differences between them of over 0.2 eV (0.87 on average) were 58% off, and 86% had the right sign. So rev-vdW-DF2 missed our pass mark (0.2 eV and 25%, with differences under 50% off and 85% right in sign). RPBE met it. Trends between faces are barely tested. No measured case had a halogen, a precursor or a large ligand, or was on Mo or a silicide.", "A random 162 steps were searched again on PET-MAD alone, about three times as hard and from another seed. In rev-vdW-DF2 its top was over 0.1 eV lower (about 14% of a typical barrier) in 24, and that much higher in 11. Only 10 of the lower ones were converged saddles that lead to the products, and those were at most 0.5 eV lower.", "As a test of the program alone, VASP made r²SCAN+rVV10 single points on the same structures for 1099 steps of smaller fragments without spin. Its barriers differed from our DFT code's by a mean 0.004 eV (0.6% of their mean size), and by at most 0.03."], "outcome": "The top is a saddle that was converged on DFT's forces, with a negative curvature along its mode. DFT relaxations from its two sides gave the structures before and after it. Those could stop at 0.05 eV/Å, so either may be a shelf and no true minimum.", "top_above_the_reactants_eV": {"rev-vdW-DF2": 1.2, "r²SCAN+rVV10": 1.25, "optB88-vdW": 1.25, "RPBE": 1.54, "range": "0.34 eV, 26% of their mean size (0.05 eV without RPBE)"}, "top_above_the_free_molecule_eV": {"rev-vdW-DF2": 1.0, "r²SCAN+rVV10": 1.04, "optB88-vdW": 0.99, "RPBE": 1.65, "range": "0.66 eV, 56% of their mean size (0.05 eV without RPBE)", "signs": "agree"}, "reaction_energy_eV": {"rev-vdW-DF2": -0.79, "r²SCAN+rVV10": -0.96, "optB88-vdW": -0.71, "RPBE": -0.38, "range": "0.58 eV, 82% of their mean size (0.25 eV without RPBE)", "signs": "agree"}, "rates": {"about": "By transition-state theory, at kT/h over the highest in free energy of the top and the two sides, with no tunnelling, diffusion or count of equivalent paths. Where two fragments meet, a constant is per site, and is to be multiplied by both coverages. The adsorbate's atoms vibrate harmonically on a rigid slab, with imaginary modes and those under 50 cm⁻¹ raised to that, which understates the entropy of what is loosely bound.", "°C": [200, 300, 400], "forward": {"rev-vdW-DF2_zero_point_change_to_the_top_eV": -0.14, "rev-vdW-DF2_prefactor_over_the_top_at_300_°C_per_s": "4.6e+10", "log10_rate_constant_per_s": {"rev-vdW-DF2": [-0.6, 1.4, 2.8], "r²SCAN+rVV10": [-1.1, 1.0, 2.4], "optB88-vdW": [-1.1, 0.9, 2.4], "RPBE": [-4.2, -1.6, 0.2], "range": [3.6, 3.0, 2.6], "range_without_RPBE": [0.5, 0.5, 0.4]}}, "backward": {"rev-vdW-DF2_zero_point_change_to_the_top_eV": -0.04, "rev-vdW-DF2_prefactor_over_the_top_at_300_°C_per_s": "9.0e+12", "log10_rate_constant_per_s": {"rev-vdW-DF2": [-7.8, -4.1, -1.5], "r²SCAN+rVV10": [-10.1, -6.0, -3.2], "optB88-vdW": [-7.6, -3.9, -1.4], "RPBE": [-7.0, -3.5, -1.0], "range": [3.1, 2.5, 2.2], "range_without_RPBE": [2.5, 2.1, 1.8]}}, "from_the_gas": {"about": "Of an ideal gas that is trapped at every collision, and then either leaves or takes this step, on 15 sites a nm².", "collisions_per_site_and_s_at_10_Pa": [15000.0, 13000.0, 12000.0], "log10_chance_per_collision": {"rev-vdW-DF2": [-12.6, -10.8, -9.5], "r²SCAN+rVV10": [-13.0, -11.2, -9.9], "optB88-vdW": [-12.5, -10.8, -9.5], "RPBE": [-19.6, -16.6, -14.5], "range": [7.1, 5.8, 5.0], "range_without_RPBE": [0.5, 0.4, 0.4]}}}, "in_rev-vdW-DF2": {"apart": {"C2H6*": "no bond to the slab", "C2H5*": "C to 1 Si and 1 Zr; H to 1 Zr", "H*": "H to 1 Si and 1 Zr"}, "along_the_path": {"before": {"eV_against_the_top_on_the_structures_mesh": -1.18, "parting_C5–H6_Å": 1.1, "bonded": "no bond to the slab"}, "top": {"eV_against_the_top_on_the_structures_mesh": 0.0, "parting_C5–H6_Å": 1.75, "bonded": "C to 1 Zr; H to 1 Si and 1 Zr"}, "after": {"eV_against_the_top_on_the_structures_mesh": -0.07, "parting_C5–H6_Å": 2.21, "bonded": "C to 1 Zr; H to 1 Si and 1 Zr"}}, "at_the_top": {"bonds_to_the_slab_Å": {"C5–Zr(s)": [2.54], "H6–Si(s)": [1.65], "H6–Zr(s)": [2.02]}, "own_bonds_Å": {"C1–H2": 1.1, "C1–H3": 1.1, "C1–H4": 1.1, "C1–C5": 1.52, "C5–H7": 1.1, "C5–H8": 1.1}, "bader_charge_e": -0.79, "bader_charges_e": {"C1": 0.03, "H2": -0.0, "H3": -0.02, "H4": -0.02, "C5": -0.31, "H6": -0.45, "H7": -0.01, "H8": -0.01}, "work_function_eV": {"clean": 4.95, "with_it": 4.79}, "d_band_centre_of_the_bonded_atoms_when_clean_eV": 1.31, "largest_move_of_a_slab_atom_Å": 0.26, "wavenumbers_cm-1": "303i 66 109 165 179 278 395 710 803 924 974 985 1085 1191 1348 1358 1405 1427 1434 2905 2925 2954 2969 2983", "structure_Å": "C1 0.00 0.00 2.45; H2 -0.15 -0.04 3.55; H3 0.17 1.05 2.18; H4 0.94 -0.54 2.23; C5 -1.19 -0.59 1.72; H6 -0.16 -1.32 0.52; H7 -1.40 -1.62 2.04; H8 -2.10 0.00 1.91; Zr(s) -1.41 -0.45 -0.81; Si(s) 0.88 -1.99 -0.58"}}, "notes": ["In RPBE the reactant lies above the free molecule at this structure, so that method's rates here mean little.", "No barrier was sought between the gas and its adsorbed state."], "run_times": ["a search for a fragment's poses with the learned potential PET-MAD (62 atoms): 150 s on 16 vCPUs (AMD EPYC).", "a search for a step's saddles with the learned potential PET-MAD (62 atoms): 1,492 s on 16 vCPUs (Intel Xeon).", "rev-vdW-DF2 search for a saddle and its ends in our DFT code, with the learned potential PET-MAD choosing the steps (62 atoms): 816 s on 16 vCPUs (AMD EPYC).", "rev-vdW-DF2 relaxation of a slab in our DFT code (54 atoms): 18 s on 16 vCPUs (AMD EPYC).", "rev-vdW-DF2 single point on a slab in our DFT code, with a search for lower electronic states, 3 runs (54 to 62 atoms): 10 to 339 s each on 16 vCPUs (AMD EPYC, Intel Xeon).", "r²SCAN+rVV10 single point on a slab in our DFT code, with a search for lower electronic states, 2 runs (54 to 62 atoms): 91 to 227 s each on 16 vCPUs (AMD EPYC, Intel Xeon).", "optB88-vdW single point on a slab in our DFT code, with a search for lower electronic states, 2 runs (54 to 62 atoms): 51 to 75 s each on 16 vCPUs (Intel Xeon).", "RPBE single point on a slab in our DFT code, with a search for lower electronic states, 2 runs (54 to 62 atoms): 21 to 42 s each on 16 vCPUs (AMD EPYC, Intel Xeon).", "searches for saddles and their ends with a learned potential, and not DFT (62 atoms): 18 s on one shared H100.", "rev-vdW-DF2 force constants of an adsorbate by finite differences in our DFT code, 2 runs (62 atoms): 308 to 394 s each on 16 vCPUs (AMD EPYC, Intel Xeon)."]}